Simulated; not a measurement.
{"formula": "Rb2SnBr6", "space_group": "Fm-3m", "property": "relaxed structure and ground state", "method": {"name": "rVV10", "program": "VASP 6.6.1", "in_general": "The crystal is relaxed with density functional theory in VASP, a plane-wave PAW code, using rVV10, a nonlocal van der Waals functional, with spin. DFT starts from a learned potential's guess (PET-MAD or PET-OMat) where that lies near the starting structure, and from the starting structure too where the guess goes far. A few collinear magnetic orders are tried wherever a moment survives, and the relaxation keeps the starting symmetry unless such an order lowers it. All this is at 0 K, for perfectly ordered crystals, without zero-point energy, spin–orbit coupling or a Hubbard U. VASP gives the energies, forces and stresses, and our own optimiser moves the atoms and the cell, with the stress corrected for the finite cutoff."}, "values": {"volume_Å3_per_atom": 33.75, "density_g_per_cm3": 4.2, "formation_energy_eV_per_atom": -1.212, "band_gap_eV": 0.69, "least_direct_gap_eV": 0.69, "magnetic_order": "none"}, "structure": {"cell": {"a": 10.67}, "sites": [["Rb", "8c", 0.25, 0.25, 0.25], ["Sn", "4a", 0, 0, 0], ["Br", "24e", 0.2502, 0, 0]], "relaxed_in": "rVV10", "starting_structure": "a calculated one from the Materials Project", "before_relaxation": {"space_group": "Fm-3m", "cell": {"a": 10.782}, "sites": [["Rb", "8c", 0.25, 0.25, 0.25], ["Sn", "4a", 0, 0, 0], ["Br", "24e", 0.2432, 0, 0]]}}, "notes_on_the_results": {"notes": ["Relaxed Rb₂SnBr₆: space group Fm-3m, 9 atoms in the primitive cell, 33.75 Å³ per atom, 4.20 g/cm³", "Neighbours: Rb has 12 Br at 3.77 Å [RbBr₁₂ cuboctahedron]. Sn has 6 Br at 2.67 Å [SnBr₆ octahedron]. Br has 1 Sn at 2.67 Å and 4 Rb at 3.77 Å.", "Formation energy: −1.212 eV per atom, from bcc Rb (space group Im-3m), grey Sn (space group Fd-3m) and solid Br₂ (space group Cmce).", "Magnetism: no moments survive from a start with parallel spins.", "Band gap (rVV10): 0.69 eV, direct, at Γ."]}, "run_times": {"this_calculation": ["VASP, rVV10 single point, 2 runs (9 atoms): 38 s (16 k-points, spin-polarised, light settings) and 43 s (4×4×4 k-mesh) on 16 vCPUs (Intel Xeon).", "The learned potential PET-OMat, finite-difference Hessian to precondition DFT's relaxation (9 atoms): 10 s on 4 vCPUs (AMD EPYC).", "VASP, rVV10 relaxation (9 atoms, 3×3×3 k-mesh, 6 steps): 4.2 min on 16 vCPUs (Intel Xeon).", "VASP, rVV10 single point with band energies (9 atoms, 4×4×4 k-mesh, bands at 34 k-points): 73 s on 16 vCPUs (Intel Xeon).", "Together these used 1.8 vCPU-hours."]}}